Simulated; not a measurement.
{"formula": "Sn2I3Br", "space_group": "P-3m1", "property": "Mössbauer parameters", "of": {"nucleus": "119Sn"}, "method": {"name": "r²SCAN+rVV10", "program": "dft", "known_error": "In our tests its isomer shifts missed 27 measured ones by 0.12 mm/s on average, and its splittings were typically a quarter off, and too large for tin(II)."}, "notes": ["The parameters are for atoms at rest. Velocities are for the γ ray of 23.87 keV. The splitting has the sign of eQVzz, for the excited level's tabulated quadrupole moment Q of −132 mb (Stone, IAEA, INDC(NDS)-0833, 2021). A site's number counts its element's sites in the structure's order.", "The isomer shift is against CaSnO₃ or SnO₂, from the density at the nucleus by a straight line that is fitted to the measured shifts of 27 sites. How well it ranks similar crystals hasn't been tested.", "Spin–orbit coupling is left out, which can move the gradients at and beside Sn and I. In our tests it moved some heavy elements' by next to nothing, and Bi's in Bi₂Se₃ by over half.", "The remaining notes are on the crystal's structure and ground state.", "The gap of a halide in r²SCAN+rVV10 is typically 25 to 35% too narrow, by our tests.", "With spin–orbit coupling a gap in r²SCAN+rVV10 is usually too narrow, so it needn't be nearer the real one than the gap without."], "values": {"sites": {"Sn1": {"isomer_shift_mm_per_s": 4.05, "quadrupole_splitting_mm_per_s": -0.05, "Vzz_1e21_V_per_m2": 0.56, "asymmetry": 0, "Vzz_axis": "along c"}, "Sn2": {"isomer_shift_mm_per_s": 4.12, "quadrupole_splitting_mm_per_s": -0.46, "Vzz_1e21_V_per_m2": 5.59, "asymmetry": 0.1, "Vzz_axis": "towards a neighbouring Br"}}, "mean_isomer_shift_mm_per_s": 4.11}, "structure": {"cell": {"a": 8.846, "c": 6.951}, "sites": [["Sn", "1a", 0, 0, 0], ["Sn", "3e", 0.5, 0, 0], ["I", "6i", 0.1669, 0.8331, 0.2725], ["Br", "2d", "1/3", "2/3", 0.7702]], "relaxed_in": "r²SCAN+rVV10", "starting_structure": "a calculated one from the Alexandria database"}, "ground_state": {"method": "r²SCAN+rVV10", "program": "dft", "energy_above_hull_meV_per_atom": 25, "magnetic_order": "none"}, "notes_on_the_results": {"notes": ["By Löwdin's projections, Sn1's valence shell holds 1.98 s and 1.68 p electrons, of which the p orbital along the axis of Vzz holds 0.56 electrons, and the two across it 0.56 each on average; Sn2's valence shell holds 1.98 s and 1.60 p electrons, of which the p orbital along the axis of Vzz holds 0.47 electrons, and the two across it 0.56 each on average. These counts move charge from anions to cations, so they compare only between sites with like neighbours, and to about 0.03 electron. In our tests an imbalance of under 0.2 electron followed the gradient poorly. In a few test crystals an s electron was worth about +3.6 mm/s of shift, and a p electron −0.4."]}, "run_times": {"this_property": ["r²SCAN+rVV10 single point with electric field gradients (12 atoms, 150 k-points): 13 s on 16 vCPUs (Intel Xeon).", "r²SCAN+rVV10 single point (12 atoms, 150 k-points): 21 s on 16 vCPUs (Intel Xeon).", "Together these used 9.1 vCPU-minutes."]}}